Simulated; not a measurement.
{"formula": "Rb6TiF12", "space_group": "R-3", "property": "magnetic ground state among collinear orders", "method": {"name": "r²SCAN", "program": "dft", "known_error": "On oxides and halides that come out as metals without a U in our tests, it told rightly whether a magnet has a net moment or is an antiferromagnet in 25 of 44, and gave moments to 32 of 38 that have no magnetic order. Its competing phases and elements may have used any of our builds. Put on one zero, their energies agreed within 0.13 meV per atom in nine of ten, but about one magnetic run in fifty ended in another state."}, "notes": ["The moments are spins alone, and a site's is that within a sphere whose radius is about 0.4 of its atom's shortest bond.", "A label such as F2 counts that element's sites, in the structure's order.", "r²SCAN can give a metal moments that are too large, or that the real one lacks, and can choose the wrong order."], "caution": "Some of these results are doubtful; see the notes after them.", "values": {"magnetic_order": "ferromagnetic", "kind_of_order_is_decided_in_this_method": false, "net_moment_μB_per_formula_unit": 2.0, "magnetisation_T": 0.057, "site_moments_μB": {"F2": 0.33}, "spin_polarisation_at_fermi_level_percent": -100, "whole_band_gap_of_the_insulating_spin_eV": 4.99, "list_of_orders": [{"order": "parallel spins", "energy_meV_per_magnetic_atom": 0}, {"order": "spins opposed in 1/3 of the F2–F2 pairs at 3.42 Å and 2/3 at 4.54 Å", "energy_meV_per_magnetic_atom": 1.6}, {"order": "spins opposed in 2/3 of the F2–F2 pairs at 3.42 Å and 2/3 at 4.54 Å", "energy_meV_per_magnetic_atom": 2.6}, {"order": "spins opposed in all of the F2–F2 pairs at 3.42 Å and none at 4.54 Å", "energy_meV_per_magnetic_atom": 2.9}]}, "structure": {"cell": {"a": 11.441, "c": 10.827}, "sites": [["Rb", "18f", 0.0679, 0.4808, 0.3221], ["Ti", "3a", 0, 0, 0], ["F", "18f", 0.0388, 0.1509, 0.902], ["F", "18f", 0.0789, 0.2583, 0.3989]], "relaxed_in": "r²SCAN", "starting_structure": "a calculated one from the Alexandria database"}, "ground_state": {"method": "r²SCAN", "program": "dft", "energy_above_hull_meV_per_atom": 75}, "notes_on_the_results": {"notes": ["By their coarse meshes of k-points, the list's energies can be several meV off.", "The polarisation is averaged over about 0.1 eV, and is negative since it favours the minority spin.", "The magnetic order is undecided, since the lowest states are too close to rank with confidence. One of them has opposed spins and no net moment, and the values are for another.", "This is the lowest state found from 11 collinear starts. The list's distances and energies, per magnetic atom, are from rougher runs with fewer k-points, on the structure relaxed from parallel spins. With the full k-points, and relaxed only where that promised a gain, the best other state lies 1.6 meV per magnetic atom higher. The list leaves out further states, from +35 up. The atoms that count as magnetic here are half of the F.", "The ground state's Fermi level lies less than 0.1 eV above a gap of about 1.1 eV, with 1 electron between them for every 19 atoms, and less than 0.1 eV below a gap of about 3.4 eV, with 2 holes between them for every 19 atoms. It is a half-metal, with its gap in the majority spin. The crystal's carriers and moments are those of holes in its anions' p bands. A functional without exact exchange spreads such holes too far, and so can a hybrid on the same symmetric structure. A real crystal would probably trap them, on single anions or in bonds between two, and not be a magnetic metal."]}}